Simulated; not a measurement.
{"formula": "AlO(OH)", "space_group": "Cmc2_1", "property": "Raman spectrum", "method": {"name": "harmonic modes at Γ, from force constants by displacements in r²SCAN+rVV10, and Born charges and Raman tensors by perturbation theory in r²SCAN, with Placzek's formula for a powder's areas at 532 nm and 300 K, off resonance", "program": "The DFT code, with our own scripts for the modes, their symmetries and their areas", "known_error": "In our tests on 40 insulators, half of 110 measured Raman lines were met within 1.4%, and nine in ten within 7%; the line of largest area was the one that is measured strongest in 8 of 10 crystals (whose spectra we took from memory), and no efficiency was set against a measured one."}, "notes": ["Strongest means of largest area. Widths aren't calculated, and a narrow line may stand taller.", "Only a few kinds of bond are examined in naming a mode's motion, so it may also stretch others.", "Stability away from Γ wasn't calculated.", "The remaining notes are on the crystal's structure and ground state.", "A real form can lie above another if it is made at high pressure or temperature. DFT can also misrank two forms, as r²SCAN puts rutile above anatase, and hcp Co above bcc.", "The gap in r²SCAN+rVV10 is typically 20 to 30% too narrow, by our tests."], "values": {"lines_allowed_by_symmetry": 21, "strongest_line_cm-1": 3048, "strongest_line_percent_of_area": 45, "strongest_line_efficiency_1e-9_per_cm_per_sr": 52, "total_efficiency_1e-9_per_cm_per_sr": 120, "lines": [{"frequency_cm-1": 232, "symmetry": "A2", "area_percent_of_strongest": "<1", "kinetic_energy_and_motion": "O 52%, Al 47%"}, {"frequency_cm-1": 326, "symmetry": "A1", "area_percent_of_strongest": "<1", "kinetic_energy_and_motion": "O 68%, Al 21%; shifts OH groups"}, {"frequency_cm-1": 359, "symmetry": "B2", "area_percent_of_strongest": 5, "kinetic_energy_and_motion": "O 61%, Al 38%"}, {"frequency_cm-1": 369, "symmetry": "B1", "area_percent_of_strongest": 7, "kinetic_energy_and_motion": "O 95%; stretches Al–O"}, {"frequency_cm-1": 374, "symmetry": "A1", "area_percent_of_strongest": 43, "kinetic_energy_and_motion": "O 51%, Al 46%"}, {"frequency_cm-1": 452, "symmetry": "B2", "area_percent_of_strongest": 2, "kinetic_energy_and_motion": "Al 68%, O 32%"}, {"frequency_cm-1": 458, "symmetry": "A2", "area_percent_of_strongest": 1, "kinetic_energy_and_motion": "O 70%, Al 30%"}, {"frequency_cm-1": 482, "symmetry": "B1", "area_percent_of_strongest": "<1", "kinetic_energy_and_motion": "Al 52%, O 45%; stretches Al–O"}, {"frequency_cm-1": 506, "symmetry": "A1", "area_percent_of_strongest": 19, "kinetic_energy_and_motion": "O 90%; stretches Al–O"}, {"frequency_cm-1": 527, "symmetry": "A2", "area_percent_of_strongest": "<1", "kinetic_energy_and_motion": "O 76%, Al 24%; stretches Al–O"}, {"frequency_cm-1": 578, "symmetry": "B2", "area_percent_of_strongest": "<1", "kinetic_energy_and_motion": "O 90%; shifts OH groups"}, {"frequency_cm-1": 597, "symmetry": "A1", "area_percent_of_strongest": "<1", "kinetic_energy_and_motion": "O 67%, Al 33%; stretches Al–O"}, {"frequency_cm-1": 623, "symmetry": "B2", "area_percent_of_strongest": 2, "kinetic_energy_and_motion": "O 60%, Al 38%; stretches Al–O"}, {"frequency_cm-1": 692, "symmetry": "A1", "area_percent_of_strongest": 10, "kinetic_energy_and_motion": "O 53%, Al 44%; stretches Al–O"}, {"frequency_cm-1": 794, "symmetry": "A1", "area_percent_of_strongest": "<1", "kinetic_energy_and_motion": "H 88%; turns OH groups"}, {"frequency_cm-1": 802, "symmetry": "B2", "area_percent_of_strongest": "<1", "kinetic_energy_and_motion": "O 96%; stretches Al–O"}, {"frequency_cm-1": 1009, "symmetry": "A2", "area_percent_of_strongest": "<1", "kinetic_energy_and_motion": "H 97%; turns OH groups"}, {"frequency_cm-1": 1118, "symmetry": "B1", "area_percent_of_strongest": "<1", "kinetic_energy_and_motion": "H 93%; turns OH groups"}, {"frequency_cm-1": 1272, "symmetry": "B2", "area_percent_of_strongest": "<1", "kinetic_energy_and_motion": "H 97%; turns OH groups"}, {"frequency_cm-1": 3048, "symmetry": "A1", "area_percent_of_strongest": 100, "kinetic_energy_and_motion": "H 93%; stretches O–H"}, {"frequency_cm-1": 3302, "symmetry": "B2", "area_percent_of_strongest": 32, "kinetic_energy_and_motion": "H 95%; stretches O–H"}], "optical_modes_by_where_symmetry_allows_them": {"Raman": "4A2", "Raman and infrared": "7A1 + 3B1 + 7B2"}, "mean_electronic_permittivity": 2.74}, "structure": {"cell": {"a": 2.86, "b": 11.986, "c": 3.696}, "sites": [["Al", "4a", 0, 0.1811, 0], ["O", "4a", 0, 0.2089, 0.5005], ["O", "4a", 0, 0.4214, 0.496], ["H", "4a", 0, 0.479, 0.6886]], "relaxed_in": "r²SCAN+rVV10", "starting_structure": "a measured one from the Crystallography Open Database"}, "ground_state": {"method": "r²SCAN+rVV10", "program": "dft", "energy_above_hull_meV_per_atom": 14, "magnetic_order": "none"}, "notes_on_the_results": {"notes": ["In the vibration at 3048 cm⁻¹, with the largest move of an atom taken as 0.1 Å, the first-order changes of length include +0.11 Å for O–H (0.99 Å long).", "For the three strongest lines, the sites with at least 15% of the kinetic energy are: H (93%) in the A1 line at 3048 cm⁻¹; O2 (47%) and Al (46%) in the A1 line at 374 cm⁻¹; H (95%) in the B2 line at 3302 cm⁻¹. An element's sites are numbered in the structure's order.", "Polar modes are given at their transverse frequencies, with only the Raman area that is scattered within about 15 cm⁻¹ of those. Their longitudinal and oblique waves scatter at other frequencies, up to 3410 cm⁻¹, and are left out of the lines, the total and the shares.", "The remaining notes are on the crystal's structure and ground state.", "The crystal lies 14 meV per atom above another structure of this formula, a measured one (COD 9005758) in space group Pnma."]}, "run_times": {"this_property": ["r²SCAN+rVV10 finite-difference Γ-point phonons with their ground state (8 atoms, 162 k-points): 13 s on 16 vCPUs (AMD EPYC).", "r²SCAN DFPT permittivity and Born charges with their ground state (8 atoms, 162 k-points, further k-points of its own for the field's response): 9 s on 4 vCPUs (AMD EPYC).", "r²SCAN DFPT Raman tensors and χ⁽²⁾ with their ground state (8 atoms, 180 k-points, 384-point k-mesh for the density and further k-points of its own for the field's response): 14 s on 16 vCPUs (AMD EPYC).", "Together these used 7.8 vCPU-minutes."]}}